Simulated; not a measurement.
{"formula": "SrV2O6", "space_group": "C2/c", "property": "electric field gradients and quadrupole couplings", "method": {"name": "r²SCAN", "program": "dft", "known_error": "In our tests on 74 crystals, 83 quadrupole couplings of various elements lay typically 10% from the measured ones, and within 25% four times in five, though small ones can be far off."}, "notes": ["The gradients are for atoms at rest. Vzz is the tensor's principal value of largest size. A coupling is the size of eQVzz/h, for the isotope's tabulated quadrupole moment Q (Stone, IAEA, INDC(NDS)-0833, 2021). A site's number counts its element's sites in the structure's order.", "The remaining notes are on the crystal's structure and ground state.", "In our tests on thirteen oxides of pentavalent V, the gap in r²SCAN was from 13% narrower than the measured one to 30% wider, and more often wider."], "structure": {"cell": {"a": 10.845, "b": 10.483, "c": 5.916, "beta": 109.01}, "sites": [["Sr", "4e", 0, 0.1231, 0.25], ["V", "8f", 0.2013, 0.4263, 0.2308], ["O", "8f", 0.1366, 0.0597, 0.6651], ["O", "8f", 0.1408, 0.4942, 0.45], ["O", "8f", 0.1598, 0.2757, 0.2019]], "relaxed_in": "r²SCAN", "starting_structure": "a calculated one from the Alexandria database"}, "values": {"sites": {"Sr": {"Vzz_1e21_V_per_m2": 2.64, "asymmetry": 0.53, "isotope": "87Sr", "quadrupole_coupling_size_MHz": 19.5, "highest_NQR_line_MHz": 3.17}, "V": {"Vzz_1e21_V_per_m2": -3.15, "asymmetry": 0.61, "Vzz_axis": "at 19° to its shortest bond (to O)", "isotope": "51V", "quadrupole_coupling_size_MHz": 3.97, "highest_NQR_line_MHz": 0.817}, "O1": {"Vzz_1e21_V_per_m2": -2.91, "asymmetry": 0.16, "isotope": "17O", "quadrupole_coupling_size_MHz": 1.8, "highest_NQR_line_MHz": 0.538}, "O2": {"Vzz_1e21_V_per_m2": 3.8, "asymmetry": 0.21, "isotope": "17O", "quadrupole_coupling_size_MHz": 2.35, "highest_NQR_line_MHz": 0.699}, "O3": {"Vzz_1e21_V_per_m2": -1.94, "asymmetry": 0.1, "isotope": "17O", "quadrupole_coupling_size_MHz": 1.2, "highest_NQR_line_MHz": 0.36}}}, "ground_state": {"method": "r²SCAN", "program": "dft", "energy_above_hull_meV_per_atom": 22, "magnetic_order": "none"}, "notes_on_the_results": {"notes": ["By Löwdin's projections, V's d orbitals hold 3.25 electrons, and dxy + dx²−y² − (dxz + dyz)/2 − dz² is −0.19, with z along the axis of Vzz. These counts move charge from anions to cations, so they compare only between sites with like neighbours, and to about 0.03 electron. A positive imbalance makes Vzz more positive, but uneven p orbitals, which aren't counted, often outweigh it.", "The remaining notes are on the crystal's structure and ground state.", "The crystal lies 22 meV per atom above another structure of this formula, a measured one (COD 1540209) in space group Pnma."]}, "run_times": {"this_property": ["r²SCAN single point with electric field gradients (18 atoms, 120 k-points): 9 s on 16 vCPUs (AMD EPYC).", "r²SCAN single point (18 atoms, 120 k-points): 12 s on 16 vCPUs (AMD EPYC).", "Together these used 5.6 vCPU-minutes."]}}